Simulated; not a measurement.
{"material": "amorphous SiO₂/largely crystalline HfO₂ with an oxide layer of 50% Ba and 50% Rb", "family": "dipole layers between amorphous silica and largely crystalline hafnia", "design": {"dopant": "Ba", "codopant": "Rb", "share": 50}, "added_cations_1e14_per_cm2": {"Ba": 3.63, "Rb": 3.63}, "method": "Learned potentials made this structure. NEP89 quenched the two films, and PET-MAD relaxed them, and then, with every mass set to 25 u, melted the middle of the stack at 5000 K, held it at 3200 K for 4.5 ps, cooled it to 1400 K in 9 ps and then to 100 K, and relaxed it. r²SCAN at 500 eV (PAW, Γ point, dipole correction) then relaxed it for up to 12 steps, towards 0.12 eV/Å. Atoms tagged 0 stayed where the potentials put them, and those tagged 2 moved as one body. The undoped stacks' and crystalline oxides' values were calculated beforehand in the DFT code, with the same PAW files. A threshold shift is the vacuum step of a blank, which is the same stack with a layer of HfO₂, less this stack's.", "check_against_measurements": "This method missed its check: for six elements, differences between mean shifts were 0.32 V off, where 0.25 was allowed and predicting no change gives 0.44. That supports a large change's direction, and not its size. The other quantities are unchecked. No measured shift was compared for Ba. No measured shift was compared for Rb.", "limits": "There is no silicon channel, gate metal or fixed charge, and the layer was put at the interface by hand. The potentials have no explicit long-range electrostatics. PET-MAD's energies favour large dipoles more than r²SCAN's do, so it probably exaggerates differences between layers. The slab's free faces can set its gap. The melt's height is fixed by an assumed volume for each oxide, which the added thickness mostly repeats.", "note": "This is one small glass. Its step scatters from glass to glass by 0.6 to 1.2 V, depending on the layer, so only the mean of many is a prediction. A state's shares are as the DFT code divides it among the atoms, and another division would give other shares.", "zero_of_the_shifts": "The blank only adds HfO₂ to HfO₂, which should shift nothing, yet its vacuum step lies 0.26 ± 0.05 V from that of the stack with no layer, for an unknown cause. So the zero of these shifts is unsure by about that much, and those from the blank were mostly more negative than the measured ones.", "threshold_shift_of_all_cells_V": {"mean": -1.64, "standard_error": 0.106, "cells": 126, "mean_from_the_stack_with_no_layer": -1.378}, "r2SCAN": {"vacuum_step_hafnia_less_silica_eV": 0.233, "slab_gap_eV": 2.936, "highest_filled_state_shares": {"O": 0.92, "Si": 0.0, "Hf": 0.03, "Ba": 0.04, "Rb": 0.01}, "lowest_empty_state_shares": {"O": 0.52, "Si": 0.18, "Hf": 0.0, "Ba": 0.14, "Rb": 0.15}, "threshold_shift_V": -1.117, "largest_force_left_eV_per_angstrom": 0.313, "dopants": {"Ba": {"effective_coordination_number": 4.19, "oxygen_bond_angstrom": 2.572, "share_of_its_oxygens_on_Si": 0.17, "share_of_its_oxygens_on_Hf": 0.83}, "Rb": {"effective_coordination_number": 4.55, "oxygen_bond_angstrom": 2.846, "share_of_its_oxygens_on_Si": 0.58, "share_of_its_oxygens_on_Hf": 0.42}}, "Si_O_Si_bridges": 46, "oxygens_on_one_Si": 4, "O_O_bonds": 0}, "structure_from_the_learned_potentials": {"cell_angstrom": [10.5, 10.5, 30.0], "elements": "O Si O O O O Si O O O Si O O Si O O Si Si Si O O Si O O O Si Si O Si O O O Si O O Si Si O O Si O Si O Si O O O O Si Si O O Si O O Si O O Si O O O O O O O Si O O O Si O O O Hf O O O O O Hf O O Hf O O Hf O O O Hf O O O Hf O O O Hf O Hf O O O O O O O O O O O Hf O O Hf Hf Hf O O Hf O O Hf Hf Hf Hf Hf Hf Hf O O O Hf Hf Hf O O O O O O Hf O O O O Ba O O Rb Rb Rb O Ba Rb Ba Ba", "tags": "01001000101100110111010010110011010010011000100000010010000101110110111111221222111211221221211221211122211212222211212222212122211111112111121211111111111111", "positions_angstrom": [[7.891, 5.193, 6.61], [9.304, 1.812, 10.675], [6.822, 0.282, 8.34], [1.609, 0.13, 8.29], [1.745, 1.594, 10.589], [0.536, 1.276, 6.169], [8.693, 3.921, 7.274], [8.406, 7.182, 8.311], [3.546, 9.133, 12.238], [0.491, 7.145, 8.204], [8.863, 4.828, 10.325], [7.773, 1.744, 10.169], [2.058, 3.404, 5.66], [9.74, 7.282, 9.25], [9.934, 6.056, 10.342], [6.959, 8.577, 10.07], [4.563, 2.6, 8.549], [2.367, 8.147, 11.666], [3.198, 5.234, 12.006], [7.45, 5.602, 10.601], [5.439, 8.671, 8.043], [9.884, 9.338, 11.595], [3.94, 5.146, 5.521], [1.858, 6.798, 5.931], [3.225, 5.338, 10.36], [4.308, 0.776, 6.22], [6.6, 7.078, 10.688], [0.942, 8.912, 11.965], [6.03, 9.64, 9.194], [7.02, 7.79, 6.137], [5.802, 0.056, 12.826], [3.7, 1.297, 12.185], [7.302, 1.797, 8.606], [8.816, 8.781, 12.658], [4.41, 7.724, 5.776], [0.564, 7.515, 6.607], [7.748, 7.681, 13.402], [9.622, 7.086, 5.979], [4.414, 2.258, 5.471], [2.967, 2.393, 11.265], [9.723, 8.678, 10.093], [1.221, 1.483, 9.093], [6.127, 2.892, 8.646], [3.434, 6.524, 6.257], [2.425, 3.709, 12.067], [3.928, 3.719, 7.594], [5.436, 10.142, 5.863], [4.317, 1.161, 7.812], [8.194, 6.815, 6.731], [3.628, 3.622, 6.005], [8.135, 2.38, 7.322], [2.329, 6.645, 12.41], [0.884, 2.815, 6.589], [3.536, 6.479, 7.867], [10.115, 1.592, 9.306], [1.424, 10.497, 6.669], [8.848, 4.271, 8.835], [2.868, 0.084, 5.932], [5.616, 8.594, 6.426], [9.301, 3.45, 11.23], [0.703, 9.109, 6.35], [6.619, 7.289, 12.27], [4.414, 5.086, 12.997], [4.963, 10.289, 10.249], [10.112, 3.799, 6.501], [4.002, 2.72, 10.056], [3.665, 6.632, 9.482], [1.507, 2.741, 8.106], [5.203, 6.765, 9.971], [6.874, 8.286, 14.622], [4.582, 10.391, 11.866], [2.742, 7.858, 10.092], [6.638, 8.565, 20.535], [6.736, 6.066, 20.855], [10.155, 0.609, 22.999], [8.408, 9.993, 22.712], [10.178, 1.241, 20.742], [6.656, 9.671, 24.524], [8.406, 7.269, 22.52], [8.403, 2.02, 22.513], [10.16, 5.044, 18.657], [6.649, 4.21, 17.206], [6.41, 3.277, 20.181], [4.904, 8.524, 24.101], [1.368, 6.292, 18.695], [8.296, 0.971, 18.935], [1.404, 8.525, 24.105], [1.404, 4.747, 22.715], [4.944, 5.855, 18.902], [4.904, 9.994, 22.71], [8.404, 3.27, 24.099], [3.451, 3.245, 19.921], [8.405, 4.744, 22.713], [3.136, 9.896, 16.811], [8.467, 7.55, 20.399], [3.156, 1.978, 24.468], [3.159, 7.229, 24.477], [10.177, 8.736, 20.676], [6.655, 5.858, 23.004], [1.099, 3.779, 19.363], [10.216, 10.206, 18.968], [1.567, 0.915, 18.869], [4.902, 4.746, 22.713], [6.651, 7.23, 24.472], [6.654, 1.978, 24.466], [3.088, 6.07, 20.818], [10.04, 10.454, 17.042], [4.901, 7.271, 22.517], [3.165, 0.857, 20.927], [4.902, 2.02, 22.513], [10.151, 1.977, 24.472], [1.404, 9.995, 22.712], [3.154, 0.609, 22.998], [1.401, 7.273, 22.522], [3.187, 8.568, 20.416], [8.227, 2.169, 20.455], [8.406, 8.523, 24.103], [2.973, 4.969, 18.934], [3.153, 9.671, 24.525], [1.401, 2.022, 22.515], [4.903, 3.27, 24.099], [10.156, 9.67, 24.528], [10.152, 7.228, 24.481], [1.359, 7.56, 20.368], [10.154, 5.86, 23.006], [1.598, 2.144, 20.388], [1.403, 3.273, 24.101], [6.656, 0.607, 22.997], [3.153, 5.861, 23.005], [6.622, 9.987, 18.931], [8.393, 6.286, 18.685], [4.887, 0.777, 18.83], [6.645, 0.801, 20.882], [6.838, 4.907, 19.034], [4.919, 7.425, 20.312], [4.888, 1.952, 20.418], [6.654, 4.419, 24.526], [10.14, 6.134, 20.796], [6.898, 10.212, 16.981], [8.729, 3.736, 19.334], [1.303, 8.889, 18.744], [10.154, 4.418, 24.529], [3.194, 9.916, 18.727], [3.152, 4.419, 24.528], [4.983, 8.675, 18.623], [8.65, 6.51, 13.99], [10.112, 4.372, 16.862], [8.61, 8.329, 16.423], [9.684, 0.52, 11.607], [3.173, 4.702, 17.016], [1.822, 2.169, 16.518], [6.232, 3.085, 12.183], [1.603, 7.825, 16.284], [8.487, 8.936, 18.855], [5.131, 5.481, 15.711], [0.182, 4.95, 13.98], [5.171, 10.008, 15.242], [8.406, 2.23, 16.8]]}, "structure_after_r2SCAN": {"cell_angstrom": [10.5, 10.5, 30.0], "elements": "O Si O O O O Si O O O Si O O Si O O Si Si Si O O Si O O O Si Si O Si O O O Si O O Si Si O O Si O Si O Si O O O O Si Si O O Si O O Si O O Si O O O O O O O Si O O O Si O O O Hf O O O O O Hf O O Hf O O Hf O O O Hf O O O Hf O O O Hf O Hf O O O O O O O O O O O Hf O O Hf Hf Hf O O Hf O O Hf Hf Hf Hf Hf Hf Hf O O O Hf Hf Hf O O O O O O Hf O O O O Ba O O Rb Rb Rb O Ba Rb Ba Ba", "tags": "01001000101100110111010010110011010010011000100000010010000101110110111111221222111211221221211221211122211212222211212222212122211111112111121211111111111111", "positions_angstrom": [[7.891, 5.193, 6.61], [9.314, 1.796, 10.673], [6.822, 0.282, 8.34], [1.609, 0.13, 8.29], [1.756, 1.621, 10.586], [0.536, 1.276, 6.169], [8.693, 3.921, 7.274], [8.406, 7.182, 8.311], [3.666, 9.121, 12.232], [0.491, 7.145, 8.204], [8.858, 4.84, 10.342], [7.787, 1.726, 10.159], [2.058, 3.404, 5.66], [9.74, 7.282, 9.25], [9.941, 6.058, 10.326], [6.97, 8.584, 10.041], [4.563, 2.6, 8.549], [2.487, 8.164, 11.633], [3.323, 5.245, 11.901], [7.442, 5.635, 10.552], [5.439, 8.671, 8.043], [10.004, 9.318, 11.553], [3.94, 5.146, 5.521], [1.858, 6.798, 5.931], [3.181, 5.335, 10.264], [4.308, 0.776, 6.22], [6.596, 7.095, 10.688], [1.076, 8.964, 11.89], [6.03, 9.64, 9.194], [7.02, 7.79, 6.137], [5.969, 0.135, 12.635], [3.72, 1.278, 12.187], [7.302, 1.797, 8.606], [9.077, 8.602, 12.656], [4.41, 7.724, 5.776], [0.564, 7.515, 6.607], [7.998, 7.415, 13.23], [9.622, 7.086, 5.979], [4.414, 2.258, 5.471], [3.008, 2.382, 11.266], [9.767, 8.695, 10.057], [1.221, 1.483, 9.093], [6.127, 2.892, 8.646], [3.434, 6.524, 6.257], [2.537, 3.727, 12.057], [3.928, 3.719, 7.594], [5.436, 10.142, 5.863], [4.317, 1.161, 7.812], [8.194, 6.815, 6.731], [3.628, 3.622, 6.005], [8.135, 2.38, 7.322], [2.464, 6.661, 12.358], [0.884, 2.815, 6.589], [3.536, 6.479, 7.867], [10.118, 1.558, 9.302], [1.424, 10.497, 6.669], [8.848, 4.271, 8.835], [2.868, 0.084, 5.932], [5.616, 8.594, 6.426], [9.314, 3.427, 11.206], [0.703, 9.109, 6.35], [6.657, 7.424, 12.252], [4.646, 5.128, 12.705], [4.933, 10.29, 10.204], [10.112, 3.799, 6.501], [4.028, 2.704, 10.054], [3.674, 6.645, 9.46], [1.507, 2.741, 8.106], [5.199, 6.771, 9.975], [7.518, 7.92, 14.684], [4.641, 10.409, 11.84], [2.796, 7.9, 10.05], [7.969, 8.711, 20.053], [8.067, 6.207, 20.349], [11.493, 0.746, 22.506], [9.745, 10.13, 22.219], [11.503, 1.362, 20.268], [7.993, 9.808, 24.03], [9.744, 7.407, 22.027], [9.74, 2.157, 22.019], [11.481, 5.192, 18.175], [8.007, 4.279, 16.746], [7.744, 3.413, 19.69], [6.242, 8.661, 23.608], [2.696, 6.432, 18.213], [9.651, 1.107, 18.466], [2.741, 8.663, 23.611], [2.741, 4.884, 22.221], [6.267, 5.982, 18.384], [6.242, 10.131, 22.216], [9.742, 3.408, 23.605], [4.752, 3.381, 19.532], [9.743, 4.882, 22.219], [4.329, 10.102, 16.454], [9.788, 7.675, 19.906], [4.493, 2.116, 23.975], [4.497, 7.367, 23.984], [11.477, 8.877, 20.188], [7.992, 5.996, 22.51], [2.399, 3.936, 18.938], [11.535, 10.337, 18.501], [2.848, 1.083, 18.387], [6.24, 4.883, 22.22], [7.989, 7.368, 23.978], [7.991, 2.116, 23.973], [4.433, 6.215, 20.339], [11.362, 10.543, 16.556], [6.238, 7.408, 22.024], [4.499, 0.954, 20.396], [6.24, 2.157, 22.019], [11.488, 2.114, 23.978], [2.742, 10.132, 22.218], [4.492, 0.746, 22.504], [2.739, 7.41, 22.029], [4.522, 8.694, 19.959], [9.565, 2.316, 19.975], [9.744, 8.66, 23.61], [4.261, 5.064, 18.513], [4.491, 9.809, 24.031], [2.738, 2.159, 22.021], [6.241, 3.408, 23.605], [11.494, 9.807, 24.034], [11.489, 7.365, 23.987], [2.678, 7.689, 19.896], [11.492, 5.998, 22.513], [2.916, 2.287, 19.916], [2.74, 3.41, 23.607], [7.994, 0.745, 22.503], [4.491, 5.998, 22.512], [7.961, 10.149, 18.506], [9.722, 6.421, 18.18], [6.234, 0.959, 18.321], [7.977, 0.934, 20.375], [8.177, 5.034, 18.547], [6.247, 7.549, 19.813], [6.221, 2.108, 19.931], [7.991, 4.556, 24.033], [11.467, 6.274, 20.299], [8.285, 10.418, 16.519], [10.062, 3.88, 18.861], [2.634, 9.039, 18.321], [11.491, 4.555, 24.035], [4.487, 10.107, 18.376], [4.49, 4.556, 24.035], [6.306, 8.867, 18.156], [8.634, 5.959, 13.277], [11.394, 4.515, 16.384], [9.82, 8.577, 15.909], [9.697, 0.486, 11.608], [4.427, 4.652, 16.646], [3.063, 2.265, 15.969], [6.308, 3.132, 12.156], [2.958, 7.945, 15.843], [9.8, 9.057, 18.344], [6.333, 5.512, 15.386], [0.482, 4.968, 13.752], [6.322, 10.16, 15.113], [9.716, 2.336, 16.339]]}, "run_times": ["melt and quench of 2 cells with the learned potential PET-MAD, 64 runs (158 atoms): 2,030 to 7,822 s each on 4 vCPUs (AMD EPYC, Intel Xeon).", "r²SCAN relaxation, 126 runs (158 atoms): 132 to 1,208 s each on 16 vCPUs (AMD EPYC, Intel Xeon).", "HSE06 single point, 4 runs (158 atoms): 403 to 913 s each on 16 vCPUs (AMD EPYC, Intel Xeon)."]}